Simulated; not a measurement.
{"formula": "NdVO4", "space_group": "I4_1/amd", "property": "relaxed structure and ground state", "method": {"name": "PBE0", "program": "our DFT code", "in_general": "The crystal is relaxed with density functional theory in our DFT code, a plane-wave PAW code, using PBE0, a hybrid functional with a quarter of exact exchange, with spin. DFT starts from a learned potential's guess (PET-MAD or PET-OMat) where that lies near the starting structure, and from the starting structure too where the guess goes far. A few collinear magnetic orders are tried wherever a moment survives, and the relaxation keeps the starting symmetry unless such an order lowers it. All this is at 0 K, for perfectly ordered crystals, without zero-point energy, spin–orbit coupling, a Hubbard U or long-range dispersion forces. Here r²SCAN relaxes each crystal first and searches its magnetic orders. PBE0 then relaxes it again on a coarser k-mesh, and its energy is corrected to the usual mesh by the change that r²SCAN shows between the two. In HSE06, where we tested it, that leaves an error of about 2 meV per atom in an insulator, and up to 20 in a metal. Where both functionals give a crystal no moments and a gap of over 0.15 eV, and r²SCAN shows that the coarser mesh displaces its structure, that is corrected in the same way.", "caveats": ["Holding 4f in the core can leave false steps in formation energy against La and Lu, which keep it in the valence. We haven't measured them in PBE0. A frozen 4f shell overstates the lanthanides' contraction. In our r²SCAN tests against measured cells, insulators' volumes were typically 2% too large with Pr or Nd and 1 to 2% too small with Dy to Tm, against 0.5% too large with Y, La or Lu.", "Our PAW files hold the 4f electrons of Nd in the core, as those of a trivalent ion, so its 4f moments and levels are left out unless a method treats that shell by name."]}, "notes": ["Nd is calculated as trivalent, with its 4f electrons held in the core, so their moment and levels are left out. Its PAW file is pslibrary's, regenerated by Quantum ESPRESSO 7.5's atomic code with an added f projector that was set by agreement with VASP.", "Holding 4f in the core can leave false steps in formation energy against La and Lu, which keep it in the valence. We haven't measured them in PBE0. A frozen 4f shell overstates the lanthanides' contraction. In our r²SCAN tests against measured cells, insulators' volumes were typically 2% too large with Pr or Nd and 1 to 2% too small with Dy to Tm, against 0.5% too large with Y, La or Lu."], "values": {"volume_Å3_per_atom": 14.47, "density_g_per_cm3": 4.96, "band_gap_eV": 5.38, "least_direct_gap_eV": 5.38, "magnetic_order_without_4f_moments": "none"}, "structure": {"origin_choice": 2, "cell": {"a": 7.357, "c": 6.416}, "sites": [["Nd", "4a", 0, 0.75, 0.125], ["V", "4b", 0, 0.25, 0.375], ["O", "16h", 0, 0.0719, 0.2068]], "relaxed_in": "PBE0", "starting_structure": "a measured one from the Crystallography Open Database", "before_relaxation": {"space_group": "I4_1/amd", "origin_choice": 2, "cell": {"a": 7.33, "c": 6.43}, "sites": [["Nd", "4a", 0, 0.75, 0.125], ["V", "4b", 0, 0.25, 0.375], ["O", "16h", 0, 0.06, 0.225]]}}, "measured": ["Measured at an unlisted temperature: a = 7.330 Å and c = 6.430 Å (Milligan and Vernon, Journal of Physical Chemistry 56, 145, 1952; COD 1527827). The relaxed volume is 0.5% larger. In the measured cell, the relaxed fractional coordinates put every atom within 0.15 Å of its measured place."], "notes_on_the_results": {"notes": ["Relaxed NdVO₄: space group I4_1/amd, 12 atoms in the primitive cell, 14.47 Å³ per atom, 4.96 g/cm³", "Neighbours: Nd has 8 O (4 at 2.43 and 4 at 2.50 Å) [distorted NdO₈ triangular dodecahedron]. V has 4 O at 1.70 Å [VO₄ tetrahedron, angles 101 to 114°]. O has 1 V at 1.70 Å and 2 Nd at 2.43 and 2.50 Å. The shortest Nd–V distance is 3.21 Å.", "DFT ends in this structure both from the starting structure and from a learned potential's guess.", "Formation energy: −3.146 eV per atom, from double hcp Nd (space group P6_3/mmc), bcc V (space group Im-3m) and O₂ molecules.", "Magnetism: no moments. Nd's 4f moment is left out, since its 4f electrons are held in the core.", "r²SCAN had relaxed the crystal to 14.54 Å³ per atom.", "Band gap (PBE0): 5.38 eV, direct, at Γ. On this structure r²SCAN's gap is 3.46 eV, and direct."]}, "run_times": {"this_calculation": ["The learned potential PET-OMat, first guess at the structure, which DFT may not use (12 atoms): 9 s on 4 vCPUs (AMD EPYC).", "Our DFT code, r²SCAN single point, 5 runs (12 atoms): from 4 s (3×3×3 k-mesh) to 8 s (6×6×6 k-mesh) on 4 vCPUs (AMD EPYC), summing to 33 s.", "Our DFT code, r²SCAN relaxation, 2 runs (12 atoms, 6 steps): 8 s (45 k-points) and 8 s (32 k-points) on 4 vCPUs (AMD EPYC).", "Our DFT code, PBE0 relaxation (12 atoms, 3×3×3 k-mesh, 5 steps): 87 s on 16 vCPUs (Intel Xeon).", "Our DFT code, r²SCAN single point with band energies, 3 runs (12 atoms, 45 k-points): from 5 s (bands at 9 k-points) to 8 s (bands at 60 k-points) on 4 vCPUs (AMD EPYC), summing to 18 s.", "Our DFT code, PBE0 single point with band energies (12 atoms, 3×3×3 k-mesh, bands at 1 k-point): 21 s on 16 vCPUs (Intel Xeon).", "Together these used 34 vCPU-minutes."]}}